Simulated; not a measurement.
{"formula": "Rb2CeSnS4", "space_group": "P2/m", "property": "orbital make-up of the electronic states", "method": {"name": "r²SCAN+rVV10, with Löwdin's projections of the states", "program": "our DFT code", "known_error": "In our tests on 61 crystals, our DFT code and VASP agreed within 0.05 eV on a centre and 1 point on a share nine times in ten, but another choice of orbitals often changes a share by 10 to 60% of itself, and typically moves a centre by 0.1 eV, or by 0.3 for an early metal's d and 0.7 for a metal's p."}, "notes": ["Our DFT code projects the states on free atoms' orbitals, made orthogonal by Löwdin's method, and our own script averages over energy, so counts and shares are approximate.", "A shell's centre is the mean energy of the middle 80% of its filled states, over all its element's atoms, and its marks are the means around their 10% and 90% points. Its count includes its share of the bonds, so a formally empty shell has one too.", "Energies are from the valence-band top, and states are counted down to −12 eV, or −17 for Rb 4p, Ce 5d, Sn 5s, Sn 5p and S 3p. A shell may have gaps between its marks, so its centre is a mean and needn't be a level. Weight in a distant band can pull a mark far out, and the centre too.", "The shares of the highest filled and the lowest empty state are means over any states that are degenerate with them. Those within 0.3 eV can differ, since a flatter band nearby can outweigh that state.", "The rest of the states lies in shells that aren't named, such as most elements' outer s, or in no orbital, as between the atoms. Most metals' empty p shells aren't projected on, so their neighbours' counts and shares take in part of that weight.", "The d shell of Ce is wide enough to take in part of the neighbours' states, so its weight in the filled states can be too high.", "These states are calculated without spin–orbit coupling, which would split Ce 4f, Rb 4p and Sn 5p, and could mix or swap the make-up of the band edges.", "The remaining notes are on the crystal's structure and ground state.", "r²SCAN leaves the 4f electron of trivalent Ce at the Fermi level, which can make an insulator a metal. A partly filled 4f shell has several states in r²SCAN, and a calculation can end in one that is up to 0.1 eV per atom above the lowest.", "The ground state's two gaps alone don't show whether spin–orbit coupling has inverted the bands.", "With spin–orbit coupling a gap in r²SCAN+rVV10 is usually too narrow, unless the bands are inverted, so it needn't be nearer the real one than the gap without."], "caution": "The crystal's structure or ground state is in some doubt; see the notes after the results.", "values": {"filled_shells": {"Rb 4p": {"electrons_per_atom": 6.0, "centre_eV": -11.22, "lower_mark_eV": -11.8, "upper_mark_eV": -10.9}, "Ce 5d": {"electrons_per_atom": 2.1, "centre_eV": null, "lower_mark_eV": null, "upper_mark_eV": -1.3}, "Ce 4f": {"electrons_per_atom": 1.0, "centre_eV": -1.38, "lower_mark_eV": -2.5, "upper_mark_eV": -0.2}, "Sn 5s": {"electrons_per_atom": 1.8, "centre_eV": -5.07, "lower_mark_eV": -8.5, "upper_mark_eV": -0.2}, "Sn 5p": {"electrons_per_atom": 1.6, "centre_eV": null, "lower_mark_eV": null, "upper_mark_eV": -2.4}, "S 3p": {"electrons_per_atom": 4.8, "centre_eV": -2.45, "lower_mark_eV": -4.0, "upper_mark_eV": -1.4}}, "shares_within_0.3_eV_of_the_valence_band_top_percent": {"S 3p": 43, "Sn 5s": 24, "Ce 4f": 22, "Ce 5d": 7, "the rest": 4}, "shares_within_0.3_eV_of_the_conduction_band_bottom_percent": {"Ce 4f": 97, "S 3p": 2, "Ce 5d": 1, "the rest": 1}, "shares_of_the_highest_filled_state_percent": {"Ce 4f": 40, "S 3p": 36, "Sn 5s": 20, "the rest": 4}, "shares_of_the_lowest_empty_state_percent": {"Ce 4f": 99, "the rest": 1}}, "structure": {"cell": {"a": 7.29, "b": 4.16, "c": 7.836, "beta": 107.29}, "sites": [["Rb", "1a", 0, 0, 0], ["Rb", "1e", 0.5, 0.5, 0], ["Ce", "1f", 0, 0.5, 0.5], ["Sn", "1g", 0.5, 0, 0.5], ["S", "2m", 0.2222, 0, 0.6938], ["S", "2n", 0.2516, 0.5, 0.3057]], "relaxed_in": "r²SCAN+rVV10", "starting_structure": "a calculated one from the Alexandria database"}, "ground_state": {"method": "r²SCAN+rVV10", "program": "our DFT code", "energy_above_hull_meV_per_atom": 63, "magnetic_order": "none"}, "notes_on_the_results": {"notes": ["Part of Ce 5d lies far down, among the s bands, which pull its lower mark down to −12.4 eV, and can pull its centre too, which comes out at −4.09 eV, so neither is given as a value.", "Part of Sn 5p lies far down, among the s bands, which pull its lower mark down to −12.3 eV, and can pull its centre too, which comes out at −4.43 eV, so neither is given as a value.", "The highest energy at which Rb 4p holds most of the states is −10.65 eV, and the next band begins 3.70 eV above that.", "The remaining notes are on the crystal's structure and ground state.", "In r²SCAN+rVV10, a gap as narrow as this crystal's is often half the real one, or less.", "Its Ce comes out tetravalent, with no moment, which is doubtful in a compound without N, O, F or Cl: in our tests Ce was trivalent in all 30 such compounds that had a gap and a measured structure, though most of their formulas ask for that. So the real crystal, if it exists, may have moments on Ce, and then a narrower gap or none, whatever the method's usual error."]}, "run_times": {"this_property": ["Our DFT code, r²SCAN+rVV10 single point with density of states (8 atoms, 140 k-points, 832-point k-mesh for the density of states): 35 s on 16 vCPUs (Intel Xeon)."]}}